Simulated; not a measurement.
{"formula": "ScZrCo4", "space_group": "F-43m", "property": "orbital make-up of the electronic states", "method": {"name": "r²SCAN, with Löwdin's projections of the states", "program": "our DFT code", "known_error": "In our tests on 61 crystals, our DFT code and VASP agreed within 0.05 eV on a centre and 1 point on a share nine times in ten, but another choice of orbitals often changes a share by 10 to 60% of itself, and typically moves a centre by 0.1 eV, or by 0.3 for an early metal's d and 0.7 for a metal's p."}, "notes": ["Our DFT code projects the states on free atoms' orbitals, made orthogonal by Löwdin's method, and our own script averages over energy, so counts and shares are approximate.", "A shell's centre is the mean energy of the middle 80% of its filled states, over all its element's atoms, and its marks are the means around their 10% and 90% points. Its count includes its share of the bonds, so a formally empty shell has one too.", "Energies are from the Fermi level, and states are counted down to −12 eV, or −17 for Sc 3d and Zr 4d. A shell may have gaps between its marks, so its centre is a mean and needn't be a level. Weight in a distant band can pull a mark far out, and the centre too.", "Densities of states are of both spins, and are converged to about 5%, except beside narrow peaks and in dips. Those at the Fermi level are averaged over about 0.1 eV, so beside a steep edge they take in its tail.", "The rest of the states lies in shells that aren't named, such as most elements' outer s, or in no orbital, as between the atoms. Most metals' empty p shells aren't projected on, so their neighbours' counts and shares take in part of that weight.", "The d shell of Sc is wide enough to take in part of the neighbours' states, so its weight in the filled states and at the Fermi level can be too high.", "The remaining notes are on the crystal's structure and ground state.", "r²SCAN puts the magnetic metals Cr, Fe and Co too low in energy beside many of their compounds, so one that has been made can seem unstable, most of all where that element is among its competing phases.", "r²SCAN can give a metal moments that are too large, or that the real one lacks, and can choose the wrong order."], "values": {"filled_shells": {"Sc 3d": {"electrons_per_atom": 1.9, "centre_eV": -2.3, "lower_mark_eV": -4.5, "upper_mark_eV": -0.5}, "Zr 4d": {"electrons_per_atom": 3.2, "centre_eV": -2.59, "lower_mark_eV": -4.6, "upper_mark_eV": -0.8}, "Co 3d": {"electrons_per_atom": 7.8, "centre_eV": -2.41, "lower_mark_eV": -4.0, "upper_mark_eV": -0.8}}, "states_at_the_fermi_level_per_eV_per_atom": 0.82, "mean_states_per_eV_per_atom_in_ranges_from_the_fermi_level": {"−1.5 to 0 eV": 0.96, "−0.3 to 0 eV": 1.0, "0 to 0.3 eV": 0.58, "0 to 1.5 eV": 1.19}, "shares_at_the_fermi_level_percent": {"Co 3d": 59, "Zr 4d": 11, "Sc 3d": 11, "the rest": 18}, "states_at_the_fermi_level_per_eV_per_atom_of_its_element": {"Sc 3d": 0.53, "Zr 4d": 0.57, "Co 3d": 0.73}}, "structure": {"cell": {"a": 6.907}, "sites": [["Sc", "4a", 0, 0, 0], ["Zr", "4c", 0.25, 0.25, 0.25], ["Co", "16e", 0.6251, 0.6251, 0.6251]], "relaxed_in": "r²SCAN", "starting_structure": "a calculated one from the Alexandria database"}, "ground_state": {"method": "r²SCAN", "program": "our DFT code", "energy_above_hull_meV_per_atom": 14, "magnetic_order": "ferromagnetic"}, "notes_on_the_results": {"notes": ["Within 1.5 eV of the Fermi level the density of states, per eV and atom and averaged over about 0.1 eV, is highest (1.90) at +0.85 eV. Within 1.5 eV of the Fermi level it is lowest (0.49) at +0.25 eV."]}, "run_times": {"this_property": ["Our DFT code, r²SCAN single point with density of states (6 atoms, 9×9×9 k-mesh, 17×17×17 k-mesh for the density of states, spin-polarised): 86 s on 4 vCPUs (AMD EPYC)."]}}